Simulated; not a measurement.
{"formula": "Li2CaGeO4", "space_group": "I-42m", "property": "point defect", "of": {"defect": "Ge vacancy"}, "method": {"name": "r²SCAN supercell at one k-point, searched from several starting structures in PBEsol, corrected for its size, and set against HSE06's band edges", "program": "VASP 6.6.1, with our DFT code for the band edges and the permittivity, and pydefect 0.10.1 for the correction"}, "notes": ["Charges from +4 to −4 were calculated, in a supercell of 64 atoms whose images lie 9.8 Å apart. There, at one mean-value k-point, away from Γ, VASP relaxed 60 defect structures with PBEsol, and then, with r²SCAN, the best at each charge that the defect held. A relaxation stops, often at its first step in the second functional, once it is predicted to gain under 4 meV more in the first or 8 meV in the second, and that gain is counted. One that runs out of steps may have up to 50 meV left. The size correction (after Kumagai and Oba) uses a static permittivity of 8.2 to 12.1 by axis.", "The remaining notes are on the crystal's structure and ground state.", "The gap in r²SCAN is typically 20 to 30% too narrow, by our tests."], "caution": "Some of these results are doubtful; see the notes after them.", "values": {"host_band_gap_eV": 6.17, "stable_charges": [3, 2, 1, 0, -2, -3, -4], "further_charges_may_be_stable": true, "transition_levels": [{"charges": "+3/+2", "above_valence_band_eV": 0.22, "below_conduction_band_eV": 5.95}, {"charges": "+2/+1", "above_valence_band_eV": 1.59, "below_conduction_band_eV": 4.59}, {"charges": "+1/0", "above_valence_band_eV": 2.36, "below_conduction_band_eV": 3.81}, {"charges": "0/-2", "above_valence_band_eV": 3.09, "below_conduction_band_eV": 3.08}, {"charges": "-2/-3", "above_valence_band_eV": 3.42, "below_conduction_band_eV": 2.76}, {"charges": "-3/-4", "above_valence_band_eV": 3.85, "below_conduction_band_eV": 2.33}], "formation_energy_with_fermi_level_at_valence_band_top_eV": {"+4": 1.87, "+3": 1.09, "+2": 1.31, "+1": 2.9, "0": 5.26, "-1": 8.49, "-2": 11.45, "-3": 14.86, "-4": 18.71}, "formation_energy_with_fermi_level_in_mid_gap_eV": 5.26, "growth_for_these_energies": {"favours_the_defect": "most", "chemical_potentials_from_elements_at_0_K_eV": {"Ge": -4.79}, "in_equilibrium_with": ["O₂ gas at 1000 K and 1 bar", "solid Li₄GeO₄ from the Materials Project", "solid CaO from the Materials Project"]}, "opposite_growth": {"chemical_potentials_from_elements_at_0_K_eV": {"Ge": 0.0}, "in_equilibrium_with": ["elemental Ge"], "adds_to_formation_energy_eV": 4.8}, "unpaired_electrons": {"+3": 1, "+2": 0, "+1": 1, "0": 0, "-2": null, "-3": 1, "-4": 0}}, "structure": {"cell": {"a": 5.124, "c": 6.583}, "sites": [["Li", "4d", 0, 0.5, 0.25], ["Ca", "2a", 0, 0, 0], ["Ge", "2b", 0, 0, 0.5], ["O", "8i", 0.2019, 0.2019, 0.3508]], "relaxed_in": "r²SCAN", "starting_structure": "a measured one from the Crystallography Open Database"}, "ground_state": {"method": "r²SCAN", "program": "our DFT code", "energy_above_hull_meV_per_atom": 0, "magnetic_order": "none"}, "notes_on_the_results": {"notes": ["Aligned by the mean electrostatic potential, HSE06's valence-band top lies 0.83 eV below r²SCAN's, and its conduction-band bottom 0.25 eV above r²SCAN's, whose gap is 5.09 eV with the supercell's settings. Unless it is said below, a deep level stays put while those edges move, so its depth changes by that edge's shift.", "The level (0/−2) takes more than one electron at once (negative U), and there the charge −1 lies 0.14 eV higher.", "At a charge of −4, its 4 nearest O (at first 1.76 Å away) move about 0.55 Å outwards. At a charge of −3, with one unpaired electron and 89% of the atoms' spin on two O, its 4 nearest O (at first 1.76 Å away) move by 0.1 to 0.7 Å outwards. At a charge of −2, with two unpaired electrons and 89% of the atoms' spin on three O, its 4 nearest O (at first 1.76 Å away) move by 0.1 to 0.7 Å outwards. At a charge of 0, one O atom nearby moves 1.7 Å, into the empty site, and then has 2 O at 1.47 Å, while one other O atom moves 0.9 Å away from the site. At a charge of +1, with one unpaired electron and 97% of the atoms' spin on four O, one O atom nearby moves 1.1 Å, and then has 1 O at 1.42 Å, while 3 other O atoms move 0.6 to 1.1 Å, and 4 atoms have between them formed 2 O–O bonds of 1.42 Å.", "At a charge of +4 it or the atoms near it can rearrange, but the best such structure that was found misses being stable by 0.78 eV where it comes nearest: one O atom nearby moves 1.5 Å, and then has 1 O at 1.27 Å, while one other O atom moves 1.5 Å, and 4 atoms have between them formed 2 O–O bonds of 1.27 Å.", "At a charge of −1 the defect can capture an electron from the conduction-band bottom, which frees 3.22 eV. Its luminescence isn't settled, since with the atoms held the charge of −2 didn't stay on the defect, so these numbers are only for information. The atoms then move, by 7.6 amu^½ Å in mass-weighted distance, and give 3.97 eV to phonons, which is more than that, so it gives off no light. Of that relaxation, 0.14 eV is the correction for the cell's size, mostly for the ions' polarisation beyond it. The motion and its forces are only those within the cell. By the forces that set off that motion, the phonons' mean energy is 15 meV, and so the Huang–Rhys factor is 264. The two states' parabolas cross 0.04 eV up, which is the classical barrier to capture without light. Any error in HSE06's gap passes into these energies. This capture is at the level (−1/−2), 2.95 eV above the valence-band top and 3.22 eV below the conduction-band bottom. That isn't among the levels above, since the state at a charge of −1 misses being stable by 0.14 eV where it comes nearest. In that state, with one unpaired electron and 96% of the atoms' spin on two O, one O atom nearby moves 1.0 Å, and then has 1 O at 1.36 Å, while 3 other O atoms move 0.7 to 0.8 Å.", "At a charge of −2 or above, the vacancy's holes can bond the anions around it in many ways. So further starting structures brought those anions together, or moved one towards the empty site. The most promising new structures, if any, were also relaxed in r²SCAN, and count where it finds them clearly lower. A still lower one isn't ruled out. The spin isn't settled, since with no unpaired electrons the charge of −2 lies only about 0.01 eV higher than with two. That near the valence-band top, and at so high a charge, (+3/+2) may not lie in the gap at all, given the error of the correction for the cell's size.", "With the Fermi level at the conduction-band bottom, Li on Ge's site and a distant vacancy of Li together cost 2.3 eV less, so there this vacancy may turn into such a pair.", "O₂ is taken as no richer than at 1000 K and 1 bar, and all else is at 0 K. With the Fermi level less than 1.50 eV below the conduction-band bottom its energy is below zero, so it would form until it had pushed the Fermi level back.", "The size correction reaches 4.2 eV, so the energy at a charge of +4, −3 and −4 is less sure. The level (+3/+2) lies inside r²SCAN's own valence band, and would leave the gap if it moved with that edge to HSE06's. By this method, the last hole at a charge of +3 is bound hardly more deeply, if at all, than one that traps itself in the perfect crystal, which gains 0.67 eV with its self-interaction avoided. So it may belong or pass to the host, and that charge may not be stable. Its structure at a charge of +3 and +2 isn't described here, and may differ by bonds that are broken or made. Each charge's spin was chosen at a k-point that splits degenerate levels, and in PBEsol unless another came close there, so a higher one may be the true one. Only the nearest neighbours are listed, so longer bonds may be left out. HSE06 often makes so wide a gap too narrow, by a few tenths of an eV or, in the widest, by over 2 eV, so levels may lie further from one edge or both than is given, and one just inside the true gap may be missed. The edges' error also passes into the formation energies of charged states, and of those with a shallow or localised carrier."], "on_the_method": {"known_error": "This sort of defect wasn't checked systematically, but donors' levels deeper than 0.1 eV were 0.4 eV from measured ones on average, and anion vacancies' 0.6 eV; formation energies were 0.5 eV off for Schottky and Frenkel pairs, nearly all in halides, and a like calculation of neutral oxygen vacancies was 0.8 eV off."}}, "run_times": {"this_property": ["Our DFT code, r²SCAN single point (8 atoms, 5×5×5 k-mesh): 5 s on 4 vCPUs (AMD EPYC).", "Our DFT code, HSE06 single point with band energies (8 atoms, 75 k-points, bands at 3 k-points): 18 s on 16 vCPUs (AMD EPYC).", "Our DFT code, r²SCAN single point with band energies (8 atoms, 6×6×6 k-mesh, bands at 4 k-points): 7 s on 4 vCPUs (AMD EPYC).", "Our DFT code, r²SCAN DFPT Γ-point phonons, permittivity and Born charges with their ground state (8 atoms, 5×5×5 k-mesh, further k-points of its own for the field's response): 22 s on 4 vCPUs (AMD EPYC).", "pydefect, finite-size charge corrections, 58 runs: 1 to 4 s each on 4 vCPUs, summing to 2.0 min.", "Its runs, timed or not, include those on the perfect crystal, and any on an element, but not those behind its hull of competing phases."]}}